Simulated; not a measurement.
{"formula": "ScZrFe", "space_group": "C2/m", "property": "plasma frequency and Fermi velocity", "method": {"name": "r²SCAN", "program": "The DFT code and BoltzTraP2 26.3.1", "known_error": "In our tests on 28 metals, its plasma frequencies missed the measured ones by 13% in the median and were mostly too high, most of all in the magnets Fe and FeSn, at 1.7 and 2.6 times the measured."}, "notes": ["BoltzTraP2 interpolated the bands from 2008 irreducible k-points. The sums over the Fermi surface are at 300 K, without spin–orbit coupling. The plasma frequency is Drude's, unscreened. All electrons are taken to have one mean free path λ, which isn't calculated. Correlations that make electrons heavier are left out.", "These are the figures of the magnetic order that is given, and can change much with that order.", "The remaining notes are on the crystal's structure and ground state.", "r²SCAN puts the magnetic metals Cr, Fe and Co too low in energy beside many of their compounds, so one that has been made can seem unstable, most of all where that element is among its competing phases.", "r²SCAN can give a metal moments that are too large, or that the real one lacks, and can choose the wrong order."], "structure": {"cell": {"a": 11.26, "b": 3.381, "c": 7.627, "beta": 125.08}, "sites": [["Sc", "4i", 0.1631, 0, 0.0743], ["Zr", "4i", 0.4055, 0, 0.6217], ["Fe", "4i", 0.1109, 0, 0.6652]], "relaxed_in": "r²SCAN", "starting_structure": "a calculated one from the Alexandria database"}, "values": {"plasma_frequency_eV": 2.0, "rms_fermi_velocity_1e5_m_per_s": 1.92, "resistivity_times_mean_free_path_1e-16_ohm_m2": 25.9, "lowest_plasma_frequency_eV": 1.43, "highest_plasma_frequency_eV": 2.41, "resistivity_times_mean_free_path_along_best_axis_1e-16_ohm_m2": 18.4, "resistivity_times_mean_free_path_along_worst_axis_1e-16_ohm_m2": 42.5}, "ground_state": {"method": "r²SCAN", "program": "dft", "energy_above_hull_meV_per_atom": 134, "magnetic_order": "antiferromagnetic"}, "notes_on_the_results": {"notes": ["The plasma frequency is 2.41 eV along b, 2.04 at 3° from a and 1.43 at 3° from the normal to the ab plane, with a root mean square of 2.00. On their own k-mesh, these sums have 0.82 states per eV and atom at the Fermi level.", "The resistivity times λ is 18.4 × 10⁻¹⁶ Ω m² along b, 26.2 at 4° from a and 42.5 at 4° from the normal to the ab plane, with a harmonic mean of 25.9."]}, "run_times": {"this_property": ["r²SCAN single point with band energies, 11 runs (12 atoms, 450 k-points, spin-polarised): from 76 s (bands at 339 k-points) to 2.6 min (bands at 502 k-points) on 16 vCPUs (Intel Xeon), summing to 20 min.", "BoltzTraP2, band interpolation and Boltzmann transport, 4 runs (12 atoms, 20 bands): from 4 s (91 irreducible k-points) to 17 s (2,008 irreducible k-points) on 4 vCPUs (AMD EPYC), summing to 32 s.", "Together these used 5.5 vCPU-hours."]}}